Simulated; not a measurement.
{"film": "amorphous InGaZnO₄ of low density (4.75 g/cm³)", "defect": "one added H", "method": "Plane-wave PAW DFT in VASP 6.6.1, with the potentials In_d, Ga_d_GW, Zn, O and H, at 450 eV, in a periodic amorphous cell of about 72 metal atoms, made self-consistent at the one k-point (¼, ¼, ¼). Each run begins with a rough one in PBEsol, which in a charged cell gives a BRMIX warning, as it starts from neutral atoms. Every run is a single point at a structure that r²SCAN relaxed in our DFT code, in a cell that a learned potential had quenched. A defect's structure is a minimum from a search about one site. It needn't be the lowest there, nor its charge the stable one. The cell has one defect for about 100 O, and a uniform background cancels any charge. Its O are matched to the perfect film's by the least movement, which also names any vacant site, and a distance from the defect is from the nearest of that site and its H. r²SCAN and LAK are meta-GGAs, and HSE06 is a screened hybrid. A quadrupole coupling, as NMR sees it, is C_Q = eQV_zz/h, where V_zz is the largest principal value in size of the electric field gradient at the nucleus, with the atoms at rest and no spin. η is that tensor's asymmetry, from 0 to 1, and near 1 the sign of C_Q means little. Q is 2.85783 for ²H, −25.58 for ¹⁷O, 772 for ¹¹⁵In, 107 for ⁷¹Ga and 122 for ⁶⁷Zn, in mb (Pyykkö, Mol. Phys. 116, 1328, 2018), the last good to 8%. The cores are frozen, so their polarisation is left out. The atoms described are any H, any hydroxyl's O, the nearest metal to any H on metal and, where electrons are trapped, the nearby metal or pair of metals whose spheres gain most s electrons in r²SCAN. Beside an H, those must also match the metals that hold the electrons in our DFT code. If that leaves no O or no metal, the most changed one is added, which is that within 4 Å whose 1s level the defect moves most, up or down. In, Ga and Zn count as bonded to O within 2.65, 2.35 and 2.5 Å, and to H within 2.45, 2.2 and 2.25, and H to O within 1.3.", "film's_making": "The film is modelled by 8 cubic, periodic and stoichiometric cells of 168 atoms, with no surface and no hydrogen of their own. A learned potential cooled each from a melt, at 10 K/ps from 1,900 to 700 K, in a swollen box that it then released, which left it less dense, with wider voids. r²SCAN relaxed the cells to zero pressure, though a cube keeps a shear stress of about 1 GPa, and aged them: it put a vacancy (neutral, and +2) or a proton at each O, or a hydride beside each metal atom, relaxed, undid that and relaxed again, and kept any form that was over 0.04 eV lower with no O–O or metal–metal bond. A wider search can still find lower ones. A sputtered or ALD film isn't made so, and its structure may differ.", "known_errors": "Against PySCF's r²SCAN with all electrons in 11 small molecules, the gradients at In, Ga and Zn were on average 10 to 12% too small with the usual potentials, and 2 to 4% with semicore ones, which free the next s and p shells. With either they were about 4% too small at O, and 3% too large at H. In four cells of amorphous InGaZnO₄, semicore potentials raised In's by 10%, Ga's by 9% and Zn's by 4%. No value here is corrected for that. In five defects' cells with the usual potentials, a cutoff of 600 eV or four k-points moved an element's in r²SCAN by under 1% on average. No larger cell was tried, and no second code has repeated a film.", "lab_check": "Against seven measured couplings of Zn, Ga and O in crystalline oxides and hydroxides, r²SCAN's median miss was 20%, which misses our bar of 15%, LAK's 20% and HSE06's 18%. r²SCAN's were 20 to 26% too small at three Ga, 43% at the one Zn, and up to 17% too large at three O. With semicore potentials, which we tried afterwards, its median miss was 18%. We found none at In or H, or in a film.", "series": "Quadrupole couplings: added H atoms in amorphous InGaZnO₄ of low density (4.75 g/cm³)", "cell": {"name": "cell 8, site 114", "atoms_with_no_defect": "In24 Ga24 Zn24 O96", "side_Å": 13.98, "film's_density_g/cm³": 4.75}, "charge": "+1", "hydrogen_is": "a hydroxyl", "atoms_within_4_Å_of_the_defect_or_described_below,_by_their_numbers_in_this_cell,_xyz_in_Å": "H 168: 0.00 0.00 0.00; O 147: -0.73 0.03 -0.68; O 93: 1.21 0.22 1.14; In 17: -0.36 -2.13 -1.32; In 10: 0.81 2.26 0.83; O 80: 0.24 -2.43 0.74; Zn 71: 0.00 -0.80 2.44; In 7: 0.32 0.96 -2.45; In 22: -2.47 0.97 0.25; O 150: -1.18 2.32 1.31; O 138: -2.01 -0.07 2.12; O 98: 0.87 -1.05 -2.59; O 156: 1.26 2.37 -1.24; Ga 27: 3.03 -0.03 1.42; Ga 32: -1.44 1.52 2.96; Ga 45: 1.98 -3.07 0.71; O 121: -1.37 2.20 -2.71; O 114: 3.28 -1.73 0.63; O 95: 0.04 0.83 3.70; O 160: -3.78 -0.46 -0.33; O 118: -2.36 -2.53 -1.69", "nuclei": [{"nucleus": "²H of atom 168", "is": "a hydroxyl's H", "neighbours_(and_how_many_O_each_metal_has)": "nearest O at 0.999 and 1.68 Å; its O has In at 2.18 Å (5 O), In at 2.26 Å (5 O), In at 2.28 Å (5 O)", "C_Q_MHz": {"r²SCAN": 0.192, "LAK": 0.189, "HSE06": 0.192}, "η": {"r²SCAN": 0.05, "LAK": 0.05, "HSE06": 0.05}}, {"nucleus": "¹⁷O of atom 147", "is": "a hydroxyl's O", "neighbours_(and_how_many_O_each_metal_has)": "In at 2.18 Å (5 O), In at 2.26 Å (5 O), In at 2.28 Å (5 O); H at 0.999 Å", "from_the_defect_Å": 1.0, "in_the_perfect_film": "In at 2.07 Å (5 O), In at 2.12 Å (5 O), In at 2.16 Å (5 O)", "moved_from_there_Å": 0.17, "in_the_perfect_film_in_r²SCAN": {"C_Q_MHz": 3.97, "η": 0.42}, "C_Q_MHz": {"r²SCAN": -4.33, "LAK": -4.71, "HSE06": -4.29}, "η": {"r²SCAN": 0.45, "LAK": 0.38, "HSE06": 0.49}}, {"nucleus": "¹¹⁵In of atom 7", "is": "the most changed metal within 4 Å", "neighbours": "O at 2.07, 2.09, 2.09, 2.11 and 2.26 Å; nearest metal Ga at 3.34 Å", "from_the_defect_Å": 2.65, "in_the_perfect_film": "O at 2.09, 2.10, 2.11, 2.12 and 2.12 Å; nearest metal In at 3.21 Å", "moved_from_there_Å": 0.09, "in_the_perfect_film_in_r²SCAN": {"C_Q_MHz": 239, "η": 0.23}, "C_Q_MHz": {"r²SCAN": 227, "LAK": 221, "HSE06": 238}, "η": {"r²SCAN": 0.47, "LAK": 0.47, "HSE06": 0.48}}], "other_atoms_within_4_Å": {"columns": "the atom (and its neighbours), its distance from the defect in Å, C_Q in MHz in the perfect film in r²SCAN, the same here in r²SCAN, LAK and HSE06, and η here in r²SCAN", "rows": ["O 93 (InGaZn) 1.68 5.99 4.61 4.27 4.81 0.24", "In 17 (5 O) 2.53 -147 -175 -171 -186 0.16", "In 10 (4 O) 2.54 -116 -267 -263 -286 0.50", "O 80 (In2GaZn) 2.56 3.50 3.52 3.36 3.68 0.10", "Zn 71 (5 O) 2.57 21.2 21.4 21.9 21.7 0.79", "In 22 (5 O) 2.66 190 344 339 363 0.51", "O 150 (In2Ga) 2.92 3.63 4.15 3.91 4.28 0.29", "O 138 (In2GaZn) 2.92 -1.52 -1.41 -1.25 -1.58 0.43", "O 98 (In2Zn) 2.93 4.43 4.83 4.24 5.15 0.26", "O 156 (In2Ga) 2.95 4.07 4.63 4.33 4.79 0.27", "Ga 27 (4 O) 3.34 -14.0 -10.4 -10.4 -10.7 0.74", "Ga 32 (4 O) 3.63 20.9 21.3 21.3 22.3 0.83", "Ga 45 (4 O) 3.72 -8.5 7.9 7.9 8.2 0.95", "O 121 (In2Ga) 3.75 4.68 4.85 4.41 5.10 0.34", "O 114 (InGa2) 3.76 5.19 5.34 4.87 5.59 0.36", "O 95 (GaZn2) 3.80 4.59 4.30 4.02 4.42 0.76", "O 160 (In2Ga) 3.82 4.61 4.59 4.24 4.75 0.29", "O 118 (InGaZn) 3.85 4.03 4.06 3.91 4.18 0.18"]}, "run_times": ["r²SCAN ground state, with core levels and field gradients, in VASP, 2 runs (168 to 169 atoms): 858 to 868 s each on 16 vCPUs (AMD EPYC).", "LAK ground state, with core levels and field gradients, in VASP (169 atoms): 1,299 s on 16 vCPUs (AMD EPYC).", "HSE06 ground state, with core levels and field gradients, in VASP (169 atoms): 4,615 s on 16 vCPUs (AMD EPYC)."]}